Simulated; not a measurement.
{"formula": "Ba4AsSe2I", "space_group": "P2/m", "property": "refractive index and optical absorption", "method": {"name": "r²SCAN+rVV10 by independent particles, moved to HSE06's gap, without excitons, local fields, phonons or spin–orbit coupling", "program": "dft", "known_error": "In our tests on 54 crystals with direct gaps over 1.2 eV, it missed the refractive index measured below the gap by 3% on average, while Abbe numbers were about a quarter too high, and absorption near the edge was often only half the measured."}, "notes": ["If p, d or f levels of I form a band edge, spin–orbit coupling mixes them, which can brighten a weak or forbidden transition, though not one that parity forbids, and can shrink the spread between polarisations."], "caution": "The crystal's structure or ground state is in some doubt; see the notes after the results.", "values": {"refractive_index_at_long_wavelengths": 2.43, "electronic_permittivity": 5.88, "refractive_index_at_589_nm": 2.56, "refractive_index_at_589_nm_by_polarisation": {"at 47° from c": 2.48, "along b": 2.51, "at 28° from a": 2.68}, "birefringence_at_long_wavelengths": 0.085, "birefringence_at_589_nm": 0.204, "abbe_number": null, "onset_of_direct_absorption_at_1_per_μm_eV": 1.2, "onset_above_band_gap_eV": 0.27, "onset_of_direct_absorption_at_10_per_μm_eV": 2.43, "direct_absorption_at_589_nm_per_μm": 8.0, "efficiency_of_an_ideal_solar_cell_0.5_μm_thick_by_direct_absorption_percent": 25.2}, "structure": {"cell": {"a": 8.203, "b": 4.76, "c": 8.281, "beta": 108.81}, "sites": [["Ba", "2m", 0.266, 0, 0.7765], ["Ba", "2n", 0.2519, 0.5, 0.2349], ["As", "1a", 0, 0, 0], ["Se", "1e", 0.5, 0.5, 0], ["Se", "1g", 0.5, 0, 0.5], ["I", "1f", 0, 0.5, 0.5]], "relaxed_in": "r²SCAN+rVV10", "starting_structure": "a calculated one from the Alexandria database"}, "ground_state": {"method": "r²SCAN+rVV10", "program": "dft", "energy_above_hull_meV_per_atom": 55, "magnetic_order": "none"}, "notes_on_the_results": {"notes": ["Every transition is moved up by 0.39 eV, which makes the least direct gap 0.93 eV, as in HSE06. That is also its band gap.", "The transition across r²SCAN+rVV10's least direct gap, at Γ, is weak: its Kane energy 2|p|²/m is 0.19 eV, as a mean over polarisations. The first transition at that point whose mean Kane energy is 1 eV or more lies 1.65 eV higher.", "Some polarisation reaches 1 per μm at 0.96 eV, and at 1.47 eV all of them do, a spread of 0.52 eV. The first polarisation lies along b and the last at 27° from a, 90° apart. In between, the strongest absorption falls back to 2.0 per μm, at 1.35 eV.", "Up to 8 eV, the mean ε₂, smoothed by 0.1 eV, has a peak of 6.9 at 6.2 eV.", "Light of 589 nm lies above the direct gap, so the index there is the real part of a complex one, which we haven't tested and which can change fast with the wavelength. The mean index doesn't rise from 656 nm to 486, where it is 2.59 and 2.59, so it has no Abbe number.", "Sunlight (AM1.5G) offers 51.6 mA/cm² above the band gap of 0.93 eV, of which a film 500 nm thick on a mirror, with no reflection at its front, absorbs 42.6. With only the radiative loss of a perfect absorber with that gap, a film's efficiency would be 25.2%.", "The onsets share the error of HSE06's gap. In our tests on 27 semiconductors to which it gave under 1 eV, HSE06 missed the measured gap by 0.2 eV on average.", "The remaining notes are on the crystal's structure and ground state.", "At its size, the gap in r²SCAN+rVV10 is typically 20 to 40% too narrow, by our tests, and can be under half the real one."]}, "run_times": {"this_property": ["HSE06 single point with band energies (8 atoms, 54 k-points, bands at 4 k-points): 31 s on 16 vCPUs (Intel Xeon).", "r²SCAN+rVV10 single point with independent-particle optics (8 atoms, 120 k-points, 60-point k-mesh for the optics, 124 bands, k·p interpolation between the k-points): 1.7 min on 4 vCPUs (Intel Xeon).", "r²SCAN+rVV10 single point with independent-particle optics (8 atoms, 120 k-points, 1 k-point for the optics, 35 empty bands): 73 s on 4 vCPUs (Intel Xeon).", "Together these used 20 vCPU-minutes."]}}